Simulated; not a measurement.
{"formula": "GaO(OH)", "space_group": "Pmn2_1", "property": "electric field gradients and quadrupole couplings", "method": {"name": "r²SCAN", "program": "dft", "known_error": "In our tests on 74 crystals, 83 quadrupole couplings of various elements lay typically 10% from the measured ones, and within 25% four times in five, though small ones can be far off."}, "notes": ["The gradients are for atoms at rest. Vzz is the tensor's principal value of largest size. A coupling is the size of eQVzz/h, for the isotope's tabulated quadrupole moment Q (Stone, IAEA, INDC(NDS)-0833, 2021). A site's number counts its element's sites in the structure's order.", "Our tests had no ²H. Where water or a CH₃, NH₃ or NH₄ group turns, a measured coupling is an average, and can be far smaller.", "The remaining notes are on the crystal's structure and ground state.", "A real form can lie above another if it is made at high pressure or temperature. DFT can also misrank two forms, as r²SCAN puts rutile above anatase, and hcp Co above bcc.", "The gap in r²SCAN is typically 20 to 30% too narrow, by our tests."], "caution": "Some of these results are doubtful; see the notes after them.", "structure": {"cell": {"a": 2.958, "b": 4.346, "c": 4.905}, "sites": [["Ga", "2a", 0, 0.2216, 0], ["O", "2a", 0, 0.0068, 0.3473], ["O", "2a", 0, 0.4983, 0.642], ["H", "2a", 0, 0.3117, 0.5184]], "relaxed_in": "r²SCAN", "starting_structure": "a calculated one from the Materials Project"}, "values": {"sites": {"Ga": {"Vzz_1e21_V_per_m2": 2.71, "asymmetry": 0.95, "Vzz_axis": "at 77° to its shortest bond (to O)", "isotope": "69Ga", "quadrupole_coupling_size_MHz": 11.2, "highest_NQR_line_MHz": 6.37}, "O1": {"Vzz_1e21_V_per_m2": -6.05, "asymmetry": 0.34, "isotope": "17O", "quadrupole_coupling_size_MHz": 3.74, "highest_NQR_line_MHz": 1.1}, "O2": {"Vzz_1e21_V_per_m2": 5.22, "asymmetry": 0.33, "isotope": "17O", "quadrupole_coupling_size_MHz": 3.23, "highest_NQR_line_MHz": 0.949}, "H": {"Vzz_1e21_V_per_m2": 2.24, "asymmetry": 0.07, "isotope": "2H", "quadrupole_coupling_size_MHz": 0.154, "highest_NQR_line_MHz": 0.119}}}, "ground_state": {"method": "r²SCAN", "program": "dft", "energy_above_hull_meV_per_atom": 14, "magnetic_order": "none"}, "notes_on_the_results": {"notes": ["By Löwdin's projections, Ga's p orbital along the axis of Vzz holds 0.41 electrons, and the two across it 0.42 each on average. These counts move charge from anions to cations, so they compare only between sites with like neighbours, and to about 0.03 electron. In our tests an imbalance of under 0.2 electron followed the gradient poorly.", "Where the asymmetry is near 1, Vzz's sign and axis say little.", "The remaining notes are on the crystal's structure and ground state.", "The crystal lies 14 meV per atom above another structure of this formula, a measured one (COD 2106422) in space group Pnma."]}, "run_times": {"this_property": ["r²SCAN single point with electric field gradients (8 atoms, 600 k-points): 9 s on 4 vCPUs (AMD EPYC).", "r²SCAN single point (8 atoms, 600 k-points): 11 s on 4 vCPUs (AMD EPYC).", "Together these used 80 vCPU-seconds."]}}